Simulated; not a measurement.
{"formula": "Lu3Ga5O12", "space_group": "Ia-3d", "property": "point defect", "of": {"defect": "Sm on Lu's site"}, "method": {"name": "r²SCAN supercell at one k-point, searched from several starting structures in PBEsol, corrected for its size, and set against HSE06's band edges, with the 4f electrons of Sm held in the core, as many as Sm³⁺ has", "program": "VASP 6.6.1, with our DFT code for the band edges and the permittivity, and pydefect 0.10.1 for the correction", "known_error": "This sort of defect wasn't checked systematically, but donors' levels deeper than 0.1 eV were 0.4 eV from measured ones on average, and anion vacancies' 0.6 eV; any level at which the 4f shell of Sm gains or loses an electron is missing, and so is any charge that needs one; formation energies were 0.5 eV off for Schottky and Frenkel pairs, nearly all in halides, and a like calculation of neutral oxygen vacancies was 0.8 eV off."}, "notes": ["The 4f electrons of Sm are held in the core, so any band edge, level or trapping that they would bring is left out.", "O₂ is taken as no richer than at 1000 K and 1 bar, and all else is at 0 K.", "An electron that might trap itself beside it wasn't sought. Only the nearest neighbours are listed, so longer bonds may be left out. HSE06 often makes so wide a gap too narrow, by a few tenths of an eV or, in the widest, by over 2 eV, so levels may lie further from one edge or both than is given, and one just inside the true gap may be missed. The edges' error also passes into the formation energies of charged states, and of those with a shallow or localised carrier.", "The remaining notes are on the crystal's structure and ground state.", "The gap in r²SCAN is typically 20 to 30% too narrow, by our tests."], "caution": "Some of these results are doubtful; see the notes after them.", "structure": {"cell": {"a": 12.172}, "sites": [["Lu", "24c", 0.125, 0, 0.25], ["Ga", "16a", 0, 0, 0], ["Ga", "24d", 0.375, 0, 0.25], ["O", "96h", 0.0266, 0.0569, 0.6505]], "relaxed_in": "r²SCAN", "starting_structure": "a calculated one from the Materials Project"}, "values": {"host_band_gap_eV": 5.2, "stable_charges": [0], "transition_levels": [], "formation_energy_with_fermi_level_at_valence_band_top_eV": {"0": 0.11}, "formation_energy_with_fermi_level_in_mid_gap_eV": 0.11, "growth_for_these_energies": {"favours_the_defect": "most", "chemical_potentials_from_elements_at_0_K_eV": {"Sm": -4.26, "Lu": -4.28}, "in_equilibrium_with": ["solid Sm₃Ga₅O₁₂ from the Materials Project"]}}, "ground_state": {"method": "r²SCAN", "program": "our DFT code", "energy_above_hull_meV_per_atom": 0, "magnetic_order": "none"}, "notes_on_the_results": {"notes": ["Charges from +2 to −2 were calculated, in a supercell of 80 atoms whose images lie 10.5 Å apart. There, at one mean-value k-point, away from Γ, VASP relaxed 16 defect structures with PBEsol, and then, with r²SCAN, the best at each charge that the defect held. A relaxation stops, often at its first step in the second functional, once it is predicted to gain under 4 meV more in the first or 8 meV in the second, and that gain is counted. One that runs out of steps may have up to 50 meV left. The size correction (after Kumagai and Oba) uses a static permittivity of 13.2.", "Aligned by the mean electrostatic potential, HSE06's valence-band top lies 0.84 eV below r²SCAN's, and its conduction-band bottom 0.33 eV above r²SCAN's, whose gap is 4.04 eV with the supercell's settings. Unless it is said below, a deep level stays put while those edges move, so its depth changes by that edge's shift.", "At a charge of 0, it has 8 O at 2.38 to 2.44 Å, where Lu had 8 O at 2.31 to 2.39 Å. At a charge of +1 the defect has the localised hole. It is shared by two O, which close from 2.88 to 2.42 Å and hold 44% and 35% of its orbital.", "The following capture's numbers are only for information, and aren't settled, since the energy of one of its two charges isn't. At a charge of +1 the defect can capture an electron from the conduction-band bottom, which frees 4.68 eV. The atoms then move, by 2.9 amu^½ Å in mass-weighted distance, and give 1.34 eV to phonons, so the emission peaks at 3.35 eV. Of that relaxation, 0.34 eV is the correction for the cell's size, mostly for the ions' polarisation beyond it. The motion and its forces are only those within the cell. By the forces that set off that motion, the phonons' mean energy is 52 meV, and so the Huang–Rhys factor is 26. That makes the band 0.62 eV wide at half its height in the cold, and 0.71 eV at 300 K. The two states' parabolas cross 2.1 eV up, which is the classical barrier to capture without light. Any error in HSE06's gap passes into these energies.", "A hole traps itself beside it by 0.52 eV, and in the perfect crystal by 0.48 eV, so the defect hardly binds it, and the energy and levels at a charge of +1 aren't counted.", "These numbers aren't settled, and are only for information. With the Fermi level at the valence-band top, the formation energy came out at 1.23 eV at a charge of +2 and −0.41 eV at +1. A localised carrier's energy is from an orbital of the distorted cell without it, and moves with its band edge from r²SCAN to HSE06. Counted from the valence-band top, the runs put the level (+1/0) at 0.52 eV."]}, "run_times": {"this_property": ["Our DFT code, r²SCAN single point (80 atoms, 3×3×3 k-mesh): 17 s on 16 vCPUs (AMD EPYC).", "Our DFT code, HSE06 single point (80 atoms, 2×2×2 k-mesh): 3.9 min on 32 vCPUs (AMD EPYC).", "Our DFT code, r²SCAN single point with band energies (80 atoms, 3×3×3 k-mesh, bands at 4 k-points): 20 s on 16 vCPUs (AMD EPYC).", "Our DFT code, r²SCAN DFPT Γ-point phonons, permittivity and Born charges with their ground state (80 atoms, 3×3×3 k-mesh, further k-points of its own for the field's response): 8.7 min on 16 vCPUs (AMD EPYC).", "pydefect, finite-size charge corrections, 19 runs: 2 to 3 s each on 4 vCPUs, summing to 42 s.", "Its runs, timed or not, include those on the perfect crystal, and any on an element, but not those behind its hull of competing phases."]}}